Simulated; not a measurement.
{"formula": "Ra2HgO2I2", "space_group": "C2/m", "property": "refractive index and optical absorption", "method": {"name": "r²SCAN with spin–orbit coupling, by independent particles, with the shift that would give HSE06's gap without the coupling, and without excitons, local fields or phonons", "program": "dft", "known_error": "In our tests it missed 15 measured gaps of compounds of Tl, Pb or Bi by 0.4 eV on average, mostly too low, and eight refractive indices were 4% too high."}, "notes": ["Each transition is smeared by 0.1 eV, which limits how well an onset is placed.", "The remaining notes are on the crystal's structure and ground state.", "Nearly all the compounds of Ra from which the hull is built are copies of like elements' compounds, so a missing competing phase is likelier than usual.", "The gap in r²SCAN+rVV10 is typically 20 to 30% too narrow, by our tests.", "With spin–orbit coupling a gap in r²SCAN+rVV10 is usually too narrow, so it needn't be nearer the real one than the gap without."], "values": {"refractive_index_at_long_wavelengths": 2.03, "electronic_permittivity": 4.13, "refractive_index_at_589_nm": 2.09, "refractive_index_at_589_nm_by_polarisation": {"along b": 2.06, "at 50° from c": 2.07, "at 16° from a": 2.15}, "birefringence_at_long_wavelengths": 0.083, "birefringence_at_589_nm": 0.09, "abbe_number": 24, "onset_of_direct_absorption_at_1_per_μm_eV": 4.1, "onset_above_band_gap_eV": 0.18, "onset_of_direct_absorption_at_10_per_μm_eV": 4.8, "direct_absorption_at_589_nm_per_μm": 0, "efficiency_of_an_ideal_solar_cell_0.5_μm_thick_by_direct_absorption_percent": 0.0}, "structure": {"cell": {"a": 12.649, "b": 4.51, "c": 8.967, "beta": 123.35}, "sites": [["Ra", "4i", 0.1989, 0, 0.7735], ["Hg", "2a", 0, 0, 0], ["O", "4i", 0.1777, 0, 0.0584], ["I", "4i", 0.4255, 0, 0.6433]], "relaxed_in": "r²SCAN+rVV10", "starting_structure": "a guess, made by putting other elements into another crystal's structure, with its cell estimated from like compounds, by learned potentials and a fit to DFT's volumes"}, "ground_state": {"method": "r²SCAN+rVV10", "program": "dft", "energy_above_hull_meV_per_atom": 0, "magnetic_order": "none"}, "notes_on_the_results": {"notes": ["Every transition is moved up by 0.60 eV, which without the coupling would make the least direct gap 4.36 eV, as in HSE06. The coupling narrows r²SCAN's least direct gap by 0.31 eV, to 3.46 eV, which the shift makes 4.06 eV. It narrows r²SCAN's band gap by 0.20 eV, and the same change turns the 4.13 eV in HSE06 into 3.93 eV.", "Some polarisation reaches 1 per μm at 4.06 eV, and at 4.20 eV all of them do, a spread of 0.14 eV. The first polarisation lies at 21° from a and the last at 61° from a, 82° apart.", "Up to 11 eV, the mean ε₂, smoothed by 0.1 eV, has a peak of 8.3 at 6.9 eV.", "Without the coupling, by the same functional and shift, absorption would reach 1 per μm at 4.36 eV, which is 0.23 eV above its band gap of 4.13 eV; the spread between polarisations would be 0.12 eV; the index at 589 nm would be 2.08; the Abbe number would be 24.9; a film's efficiency would be 0.0%.", "The onsets share the error of HSE06's gap. In our tests on crystals other than halides to which it gave 4 to 6 eV, HSE06 missed 14 measured band gaps by 0.4 eV on average, nearly always too narrow, and 28 edges of absorption by as much, either way."]}, "run_times": {"this_property": ["r²SCAN single point, 2 runs (7 atoms): 11 s (45 k-points) and 27 s (192 k-points) on 4 vCPUs (Intel Xeon).", "r²SCAN single point with band energies, 3 runs (7 atoms, 45 k-points): from 19 s (bands at 15 k-points) to 27 s (bands at 48 k-points) on 4 vCPUs (Intel Xeon), summing to 66 s.", "HSE06 single point with band energies (7 atoms, 30 k-points, bands at 6 k-points): 25 s on 16 vCPUs (Intel Xeon).", "r²SCAN+SOC single point with band energies (7 atoms, 45 k-points, with a search for the band edges over many further k-points): 2.9 min on 16 vCPUs (Intel Xeon).", "r²SCAN+SOC single point with independent-particle optics (7 atoms, 81 k-points, 2,187-point k-mesh for the optics, 96 empty bands): 27 min on 32 vCPUs (Intel Xeon).", "r²SCAN single point with independent-particle optics (7 atoms, 81 k-points, 2,187-point k-mesh for the optics, 48 empty bands): 3.9 min on 16 vCPUs (Intel Xeon).", "r²SCAN single point with independent-particle optics (7 atoms, 80 k-points, 48 empty bands, k·p interpolation between the k-points): 8.1 min on 4 vCPUs (Intel Xeon).", "Together these used 17 vCPU-hours."]}}